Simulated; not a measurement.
{"formula": "TlMnCl3", "space_group": "Pm-3m", "property": "the elastic constants, and the bulk, shear and Young's moduli", "method": {"name": "small strains, starting from the crystal as relaxed in MS2", "program": "VASP 6.6.1", "run_in": "MS2", "as_run": ["VASP strained the relaxed crystal, in MS2."], "in_general": "The cell is strained slightly along each independent direction, its atoms are relaxed, and the elastic constants are read from the stresses, in the ground state's own method and magnetic order. The moduli are Hill's means for a dense polycrystal at 0 K. They say how a perfect crystal gives at first, and nothing of when it yields or breaks. Our DFT code, VASP or ABINIT gives the forces and stresses, and our own scripts fit the constants to them. Outside our DFT code they also relax the atoms, and they correct VASP's stress for its cutoff."}, "notes": ["VASP strained the relaxed crystal, in MS2."], "values": {"bulk_modulus_in_GPa": 40, "shear_modulus_in_GPa": 19, "Young's_modulus_in_GPa": 49}, "structure": {"cell": {"a": 4.99}, "sites": [["Tl", "1a", 0, 0, 0], ["Mn", "1b", 0.5, 0.5, 0.5], ["Cl", "3c", 0, 0.5, 0.5]], "relaxed_in": "MS2", "starting_structure": "a calculated one from the Materials Project"}, "notes_on_the_results": {"notes": ["Elastic constants in GPa (atoms relaxed under strains of about 1%): C₁₁ = 69.0, C₁₂ = 25.4, C₄₄ = 17.3.", "A polycrystal, by Hill's mean: bulk modulus 39.9 GPa, shear modulus 19.0 GPa, Young's modulus 49.2 GPa, Poisson's ratio 0.29."]}, "run_times": {"this_calculation": ["The learned potential PET-OMat, finite-difference Hessian to precondition DFT's relaxation, 3 runs (10 atoms): 1 s each on 4 vCPUs (AMD EPYC), summing to 3 s.", "VASP, MS2 relaxation in a fixed cell for the elastic constants, 3 runs (10 atoms, 4×4×4 k-mesh, spin-polarised, 1 step): 5.7 to 5.9 min each on 16 vCPUs (AMD EPYC), summing to 17 min.", "Together these used 4.6 vCPU-hours."]}}